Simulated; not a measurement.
{"formula": "Ti4GaC2", "space_group": "Cmcm", "property": "surface energy and work function", "of": {"face": "(0 2 1)", "terminations": ["Ga, with Ti at 0.14 Å beneath it as cut", "Ti, with C at 0.96 Å beneath it as cut"]}, "method": {"name": "r²SCAN on a slab", "program": "dft", "known_error": "In our r²SCAN tests, work functions were 0.2 eV too low on average and up to 0.7 (37 faces of 16 crystals), and five elements' mean surface energies within 21% of measurement; compounds' are untested."}, "notes": ["The surface stress is rough: in our test on one face of a metal, it went from 0.8 to 1.9 N/m with the mesh and the thickness.", "The slab's two sides differ, so its energy and stress are their means, and any pair of numbers is in the order of the terminations.", "The slab is bare and stoichiometric. A learned potential (PET-OMat) chose its cut and starting positions, from which r²SCAN relaxed it, with its middle held. A reconstruction may have been missed, and no other thickness was tried."], "structure": {"cell": {"a": 3.151, "b": 10.484, "c": 11.01}, "sites": [["Ti", "4a", 0, 0, 0], ["Ti", "4c", 0, 0.4163, 0.25], ["Ti", "8f", 0, 0.259, 0.6043], ["Ga", "4c", 0, 0.1106, 0.25], ["C", "8f", 0, 0.3652, 0.0593]], "relaxed_in": "r²SCAN", "starting_structure": "a calculated one from the Alexandria database", "slab": {"atoms": 42, "thickness_A": 14.2, "surface_cell": {"a": 3.15, "b": 12.3, "gamma": 82.6}}}, "values": {"mean_surface_energy_J_per_m2": 2.62, "work_function_eV": [3.87, 3.15], "mean_tensile_surface_stress_averaged_over_directions_N_per_m": 2.2, "outer_atoms_move_out_from_slab_middle_A": [{"Ga": 0.13}, {"Ti": -0.19}]}, "ground_state": {"method": "r²SCAN", "program": "dft", "energy_above_hull_meV_per_atom": 36, "magnetic_order": "none"}, "notes_on_the_results": {"notes": ["The cut breaks 28.6 Ti–Ti (2.79 to 3.29 Å), 18.2 Ti–Ga (2.58 to 2.99 Å) and 10.4 Ti–C (2.12 to 2.21 Å) bonds per nm², for the two new faces together.", "Another cut of this face gives 2.65 J/m², as the mean of its two sides."]}, "run_times": {"this_property": ["The learned potential PET-OMat, first guess at the structure, which DFT may not use (14 atoms): 14 s on 4 vCPUs (AMD EPYC).", "The learned potential PET-OMat, screening and relaxations of candidate slabs, 4 runs (at most 112 atoms): from 52 s (1 face) to 3.0 min (13 faces) on 16 vCPUs, summing to 6.3 min.", "r²SCAN relaxation in a fixed cell (14 atoms, 84 k-points, cell with vacuum, 6 steps): 53 s on 4 vCPUs (AMD EPYC).", "r²SCAN relaxation in a fixed cell, 4 runs (cell with vacuum): from 75 s (28 atoms, 48 k-points, 5 steps) to 2.1 min (42 atoms, 36 k-points, 7 steps) on 16 vCPUs, summing to 6.4 min.", "r²SCAN single point, 3 runs (14 atoms): from 67 s (1,080 k-points) to 1.9 min (1,260 k-points) on 4 vCPUs (AMD EPYC), summing to 4.2 min.", "r²SCAN single point, 6 runs: from 35 s (14 atoms, 1,170 k-points) to 2.8 min (42 atoms, 90 k-points, cell with vacuum) on 16 vCPUs (Intel Xeon), summing to 8.1 min.", "Together these used 5.9 vCPU-hours.", "These runs were for 5 cuts of its faces together."]}}